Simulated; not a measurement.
{"formula": "Ac3Ni2GaO9", "space_group": "P-3m1", "property": "magnetic ordering temperature, exchange couplings and magnons", "method": {"name": "r²SCAN linear response, with a classical Monte Carlo", "program": "The DFT code and UppASD 6.0.2"}, "notes": ["The spins are turned slightly, with all the electrons free to relax, and the energy is mapped on E = −Σ J e·e over pairs of unit vectors, so a positive J favours parallel spins.", "The response leaves out the U with which the crystal was relaxed.", "The Curie–Weiss temperature is much rougher than an ordering temperature, and can have the wrong sign where couplings compete.", "A coupling's neighbours are the number of such pairs that an atom of its first site has, on average.", "The values leave out spin–orbit coupling.", "The remaining notes are on the crystal's structure and ground state.", "r²SCAN+U can choose the wrong magnetic order, or give one to a crystal that really has none."], "caution": "Some of these results are doubtful; see the notes after them.", "structure": {"cell": {"a": 5.546, "c": 6.778}, "sites": [["Ni", "2d", "1/3", "2/3", 0.3329], ["Ga", "1a", 0, 0, 0], ["Ac", "1b", 0, 0, 0.5], ["Ac", "2d", "1/3", "2/3", 0.8316], ["O", "3f", 0.5, 0, 0.5], ["O", "6i", 0.1665, 0.8335, 0.1672]], "relaxed_in": "r²SCAN+U (U = 2.4 eV on Ni)", "starting_structure": "a calculated one from the Alexandria database"}, "values": {"curie_temperature_K": 392, "mean_field_temperature_K": 844, "curie_weiss_temperature_K": 844, "model_keeps_the_order": true, "magnon_bandwidth_meV": 1000, "spin_wave_stiffness_meV_Å2": 562, "exchange_stiffness_pJ_per_m": 2.5, "mean_spins_with_what_they_induce_μB": {"Ni": 1.0}, "chief_couplings": [{"pair": "Ni–Ni", "distance_Å": 3.92, "neighbours": 3, "J_meV": 77.8}, {"pair": "Ni–Ni", "distance_Å": 5.54, "neighbours": 3, "J_meV": 5.5}, {"pair": "Ni–Ni", "distance_Å": 5.54, "neighbours": 6, "J_meV": -3.3}, {"pair": "Ni–Ni", "distance_Å": 8.76, "neighbours": 12, "J_meV": -0.5}, {"pair": "Ni–Ni", "distance_Å": 8.76, "neighbours": 6, "J_meV": 0.2}]}, "ground_state": {"method": "r²SCAN+U", "program": "dft", "energy_above_hull_meV_per_atom": 12, "magnetic_order": "ferromagnetic"}, "notes_on_the_results": {"notes": ["An oxide or a halide without a gap is often a false metal, whose couplings can be far from the real crystal's.", "In this calculation it is a metal.", "All of one atom's couplings add up to: Ni +218 meV. The model fades them out between 12 and 24 Å, and each sum is of the faded ones, though the chief couplings are given whole.", "In the model this order is stable against every small turn, so no spiral, canting or other order lies lower.", "Moments this small change their size as they turn, which the model leaves out, so the temperatures may be wrong by a factor of two or more.", "The magnons are from linear spin-wave theory without anisotropy. Their stiffness is the geometric mean of three principal values that run from 330 to 740 meV Å². The higher magnons would be broadened by the electrons' spin flips. The model holds these small moments at a fixed size, so its magnons may be far off.", "The response is on a k-mesh of 486 points, with a smearing of 0.1 eV.", "A metal's distant couplings converge slowly. In our test on 142 metals of up to 16 atoms, by the force theorem, a k-mesh 1.5 times as fine, with the couplings faded out by 36 Å, changed the mean-field temperature by a median 1%. It changed those stiffnesses and magnon speeds that we would give as values by a median 3%, and one in ten by over 14%, and it reversed the order's stability against small turns in 9 of the metals.", "The remaining notes are on the crystal's structure and ground state.", "The Ni ions lie on a symmetry axis and, by a rough count from the net moment, may have their d level partly filled, and no run started from a Jahn–Teller distortion that alternates from ion to ion. So r²SCAN+U could have missed a gap that needs such a distortion, or an order of the orbitals or charges.", "The ground state's Fermi level lies about 1.5 eV below a gap of about 0.5 eV, with 2 holes between them for every 15 atoms.", "The crystal comes out as a metal with its U, which suits insulators: a U favours moments, and an order of charges or orbitals that would open a gap can be missed."]}, "run_times": {"this_property": ["r²SCAN single point (15 atoms, 100 k-points, spin-polarised, light settings): 34 s on 4 vCPUs (Intel Xeon).", "r²SCAN single point with exchange couplings (15 atoms, 486 k-points, spin-polarised): 8.3 min on 8 vCPUs (Intel Xeon).", "UppASD, classical Heisenberg Monte Carlo temperature scan with the model's ground state and spin waves (2 spins and 627 couplings per cell, supercells of some thousands of spins): 3.9 min on 2 vCPUs (AMD EPYC).", "Together these used 77 vCPU-minutes."]}}